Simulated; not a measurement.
{"formula": "BaMn2(P2O7)2", "space_group": "P-1", "property": "core-level binding energy in X-ray photoemission", "of": {"line": "O 1s"}, "method": {"name": "r²SCAN+U (U = 1.7 eV on Mn) without the valence electrons' spin–orbit coupling, with a core electron taken out of one atom in a supercell of 84 atoms, and the valence electrons relaxed (ΔSCF)", "program": "dft", "known_error": "We have set no line with a U against a measurement. Without one, r²SCAN's own energies in crystals with a gap were usually too high, by up to 1.3 eV for a 1s line and 3.8 for others."}, "notes": ["The spins were started in the crystal's antiferromagnetic order.", "Counted from the valence band's top, an energy tells as much of that top as of the atom's charge, and a spectrum that is counted from the Fermi level would lie higher.", "The sites of O are numbered as the structure lists them, and a value without a site is the mean over its atoms.", "The energies are the calculation's own, with no measured line to set their scale. In the supercell, the DFT code's search for a lower state of the electrons was off. Satellites, vibrations and surfaces are left out.", "The remaining notes are on the crystal's structure and ground state.", "In our tests on oxides, the gap in r²SCAN with a U missed measured ones by 0.5 eV on average, and was about as often too wide as too narrow.", "r²SCAN+U can choose the wrong magnetic order, or give one to a crystal that really has none."], "structure": {"cell": {"a": 6.038, "b": 6.101, "c": 8.196, "alpha": 96.87, "beta": 100.2, "gamma": 105.08}, "sites": [["Ba", "1a", 0, 0, 0], ["Mn", "2i", 0.3798, 0.6918, 0.2324], ["P", "2i", 0.1764, 0.4697, 0.8028], ["P", "2i", 0.4797, 0.2448, 0.3356], ["O", "2i", 0.0726, 0.6872, 0.269], ["O", "2i", 0.2028, 0.647, 0.9546], ["O", "2i", 0.2558, 0.6036, 0.6566], ["O", "2i", 0.3164, 0.3664, 0.2372], ["O", "2i", 0.3288, 0.3059, 0.836], ["O", "2i", 0.4339, 0.0157, 0.2172], ["O", "2i", 0.4532, 0.2299, 0.5105]], "relaxed_in": "r²SCAN+U (U = 1.7 eV on Mn)", "starting_structure": "a guess, made by putting other elements into another crystal's structure, and relaxing or resizing it with learned potentials"}, "values": {"binding_energy_from_the_valence_band_top_eV": 529.87, "binding_energy_from_the_valence_band_top_by_site_eV": {"O1": 529.73, "O2": 529.37, "O3": 531.24, "O4": 529.88, "O5": 529.76, "O6": 529.76, "O7": 529.32}, "counted_from": "the valence band's top"}, "ground_state": {"method": "r²SCAN+U", "program": "dft", "energy_above_hull_meV_per_atom": 0, "magnetic_order": "antiferromagnetic"}, "notes_on_the_results": {"notes": ["The same calculation in plain r²SCAN gives a mean of 530.39 eV.", "The hole leaves the supercell charged. The DFT code adds 0.58 eV for its periodic images, with the electrons' permittivity of 2.9 to 3.9 that it gives in PBEsol+U."]}, "run_times": {"this_property": ["r²SCAN+U single point (21 atoms, 48 k-points, spin-polarised): 30 s on 16 vCPUs (Intel Xeon).", "PBEsol+U DFPT permittivity and Born charges with their ground state (21 atoms, 75 k-points, further k-points of its own for the field's response, spin-polarised): 1.9 min on 16 vCPUs (Intel Xeon).", "pydefect, image-charge correction: 1 s on 4 vCPUs (AMD EPYC).", "r²SCAN+U ΔSCF core-level binding energy from a ground state and a core-hole run, 7 runs (84 atoms, 12 k-points, spin-polarised): 3.9 to 10 min each on 16 vCPUs, summing to 42 min.", "r²SCAN single point (21 atoms, 48 k-points, spin-polarised): 46 s on 16 vCPUs (Intel Xeon).", "r²SCAN ΔSCF core-level binding energy from a ground state and a core-hole run, 7 runs (84 atoms, 12 k-points, spin-polarised): 4.2 to 11 min each on 16 vCPUs, summing to 49 min.", "Together these used 25 vCPU-hours."]}}